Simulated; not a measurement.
{"film": "amorphous InGaZnO₄ of low density (5.24 g/cm³)", "defect": "one added H", "method": "Plane-wave PAW DFT in VASP 6.6.1, with the potentials In_d, Ga_d_GW, Zn, O and H, at 450 eV, in a periodic amorphous cell of about 72 metal atoms, made self-consistent at the one k-point (¼, ¼, ¼). Each run begins with a rough one in PBEsol, which in a charged cell gives a BRMIX warning, as it starts from neutral atoms. Every run is a single point at a structure that r²SCAN relaxed in our DFT code, in a cell that a learned potential had quenched. A defect's structure is a minimum from a search about one site. It needn't be the lowest there, nor its charge the stable one. The cell has one defect for about 100 O, and a uniform background cancels any charge. Its O are matched to the perfect film's by the least movement, which also names any vacant site, and a distance from the defect is from the nearest of that site and its H. r²SCAN and LAK are meta-GGAs, and HSE06 is a screened hybrid. A quadrupole coupling, as NMR sees it, is C_Q = eQV_zz/h, where V_zz is the largest principal value in size of the electric field gradient at the nucleus, with the atoms at rest and no spin. η is that tensor's asymmetry, from 0 to 1, and near 1 the sign of C_Q means little. Q is 2.85783 for ²H, −25.58 for ¹⁷O, 772 for ¹¹⁵In, 107 for ⁷¹Ga and 122 for ⁶⁷Zn, in mb (Pyykkö, Mol. Phys. 116, 1328, 2018), the last good to 8%. The cores are frozen, so their polarisation is left out. The atoms described are any H, any hydroxyl's O, the nearest metal to any H on metal and, where electrons are trapped, the nearby metal or pair of metals whose spheres gain most s electrons in r²SCAN. Beside an H, those must also match the metals that hold the electrons in our DFT code. If that leaves no O or no metal, the most changed one is added, which is that within 4 Å whose 1s level the defect moves most, up or down. In, Ga and Zn count as bonded to O within 2.65, 2.35 and 2.5 Å, and to H within 2.45, 2.2 and 2.25, and H to O within 1.3.", "film's_making": "The film is modelled by 8 cubic, periodic and stoichiometric cells of 168 atoms, with no surface and no hydrogen of their own. A learned potential cooled each from a melt, at 10 K/ps from 1,900 to 700 K, in a swollen box that it then released, which left it less dense, with wider voids. r²SCAN relaxed the cells to zero pressure, though a cube keeps a shear stress of about 1 GPa, and aged them: it put a vacancy (neutral, and +2) or a proton at each O, or a hydride beside each metal atom, relaxed, undid that and relaxed again, and kept any form that was over 0.04 eV lower with no O–O or metal–metal bond. A wider search can still find lower ones. A sputtered or ALD film isn't made so, and its structure may differ.", "known_errors": "Against PySCF's r²SCAN with all electrons in 11 small molecules, the gradients at In, Ga and Zn were on average 10 to 12% too small with the usual potentials, and 2 to 4% with semicore ones, which free the next s and p shells. With either they were about 4% too small at O, and 3% too large at H. In four cells of amorphous InGaZnO₄, semicore potentials raised In's by 10%, Ga's by 9% and Zn's by 4%. No value here is corrected for that. In five defects' cells with the usual potentials, a cutoff of 600 eV or four k-points moved an element's in r²SCAN by under 1% on average. No larger cell was tried, and no second code has repeated a film.", "lab_check": "Against seven measured couplings of Zn, Ga and O in crystalline oxides and hydroxides, r²SCAN's median miss was 20%, which misses our bar of 15%, LAK's 20% and HSE06's 18%. r²SCAN's were 20 to 26% too small at three Ga, 43% at the one Zn, and up to 17% too large at three O. With semicore potentials, which we tried afterwards, its median miss was 18%. We found none at In or H, or in a film.", "series": "Quadrupole couplings: added H atoms in amorphous InGaZnO₄ of low density (5.24 g/cm³)", "cell": {"name": "cell 2, site 87", "atoms_with_no_defect": "In24 Ga24 Zn24 O96", "side_Å": 13.11, "film's_density_g/cm³": 5.24}, "charge": "−1", "hydrogen_is": "H on metal", "atoms_within_4_Å_of_the_defect_or_described_below,_by_their_numbers_in_this_cell,_xyz_in_Å": "H 168: 0.00 0.00 0.00; Ga 37: 1.46 -0.31 -0.39; O 141: -1.02 1.89 -1.41; O 137: 1.12 -2.32 -0.38; O 93: 2.03 1.66 -0.46; Zn 63: -2.65 0.48 -0.47; Ga 39: 0.21 -2.52 1.24; O 89: -2.07 -0.69 -1.96; O 134: -1.44 -2.54 0.47; Ga 24: 0.51 2.78 -0.91; In 13: -0.98 -2.39 -1.52; O 129: 1.01 -1.47 2.56; O 87: -2.53 1.49 1.24; O 149: 3.10 -0.55 0.54; O 147: 2.55 -0.68 -1.93; O 165: 0.42 3.10 0.96; Zn 57: -1.35 0.66 -3.09; Ga 27: 2.70 -0.69 2.31; Ga 33: 2.44 2.38 1.27; O 109: 2.22 1.10 2.70; O 118: 0.45 1.07 -3.64; O 102: -0.82 1.15 3.62", "about_this_form": ["This form came from a search for H on metal, which usually isn't the lowest at this charge: in r²SCAN a hydroxyl beside a metal–metal bond is often lower."], "nuclei": [{"nucleus": "²H of atom 168", "is": "an H on metal", "neighbours_(and_how_many_O_each_metal_has)": "Ga at 1.55 Å (4 O); nearest O at 2.57 and 2.61 Å", "C_Q_MHz": {"r²SCAN": 0.076, "LAK": 0.078, "HSE06": 0.076}, "η": {"r²SCAN": 0.08, "LAK": 0.09, "HSE06": 0.08}}, {"nucleus": "¹⁷O of atom 129", "is": "the most changed O within 4 Å", "neighbours_(and_how_many_O_each_metal_has)": "Ga at 1.87 Å (4 O), Ga at 1.88 Å (4 O), Zn at 1.99 Å (4 O)", "from_the_defect_Å": 3.12, "in_the_perfect_film": "Ga at 1.87 Å (4 O), Ga at 1.94 Å (5 O), Zn at 1.99 Å (4 O)", "moved_from_there_Å": 0.29, "in_the_perfect_film_in_r²SCAN": {"C_Q_MHz": 4.02, "η": 0.98}, "C_Q_MHz": {"r²SCAN": 4.37, "LAK": 4.1, "HSE06": 4.52}, "η": {"r²SCAN": 0.61, "LAK": 0.61, "HSE06": 0.63}}, {"nucleus": "⁷¹Ga of atom 37", "is": "the nearest metal to an H on metal", "neighbours": "O at 1.90, 1.92, 2.04 and 2.05 Å; H at 1.55 Å; nearest metal In at 2.93 Å", "from_the_defect_Å": 1.55, "in_the_perfect_film": "O at 1.79, 1.84, 1.85 and 1.87 Å; nearest metal Ga at 2.99 Å", "moved_from_there_Å": 0.24, "in_the_perfect_film_in_r²SCAN": {"C_Q_MHz": -19.8, "η": 0.89}, "C_Q_MHz": {"r²SCAN": -39.0, "LAK": -39.2, "HSE06": -40.2}, "η": {"r²SCAN": 0.37, "LAK": 0.36, "HSE06": 0.35}}], "other_atoms_within_4_Å": {"columns": "the atom (and its neighbours), its distance from the defect in Å, C_Q in MHz in the perfect film in r²SCAN, the same here in r²SCAN, LAK and HSE06, and η here in r²SCAN", "rows": ["O 141 (InGaZn2) 2.57 -3.64 -3.89 -3.73 -4.00 0.48", "O 137 (In2Ga2, was InGa2) 2.61 4.28 -2.53 -2.28 -2.70 0.17", "O 93 (InGa3, was Ga3) 2.66 4.10 2.74 2.61 2.86 0.33", "Zn 63 (5 O) 2.73 -20.2 -20.7 -21.1 -21.5 0.84", "Ga 39 (4 O, was 5 O) 2.81 13.7 22.8 22.6 23.5 0.55", "O 89 (InZn2, was InGaZn2) 2.93 1.70 2.61 2.48 2.66 0.77", "O 134 (InGaZn) 2.95 -3.78 4.58 4.19 4.81 0.55", "Ga 24 (4 O) 2.97 19.9 25.2 25.4 26.2 0.19", "In 13 (5 O) 3.00 -319 370 366 391 0.74", "O 87 (In2Zn) 3.19 4.60 4.66 4.36 4.85 0.45", "O 149 (InGa2) 3.19 4.02 3.71 3.53 3.84 0.49", "O 147 (In3Ga, was In2Ga) 3.27 5.13 1.94 1.77 2.04 0.74", "O 165 (InGa2Zn) 3.27 4.67 4.64 4.25 4.87 0.55", "Zn 57 (4 O) 3.43 27.7 -24.6 -25.0 -25.7 0.89", "Ga 27 (4 O) 3.62 25.4 20.2 20.4 20.7 0.43", "Ga 33 (5 O) 3.64 -19.5 -23.1 -23.3 -23.9 0.42", "O 109 (Ga3) 3.66 5.90 6.10 5.73 6.29 0.11", "O 118 (InGaZn) 3.82 6.47 6.18 5.92 6.34 0.61", "O 102 (Ga2Zn) 3.88 4.34 4.91 4.65 5.02 0.75"]}, "run_times": ["r²SCAN ground state, with core levels and field gradients, in VASP, 2 runs (168 to 169 atoms): 563 to 1,088 s each on 16 vCPUs (AMD EPYC, Intel Xeon).", "LAK ground state, with core levels and field gradients, in VASP (169 atoms): 827 s on 16 vCPUs (AMD EPYC).", "HSE06 ground state, with core levels and field gradients, in VASP (169 atoms): 2,464 s on 16 vCPUs (Intel Xeon)."]}